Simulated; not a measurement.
{"material": "ZnO with Li on 8.33% of the cation sites and Al on 8.33% of the cation sites, stress-free", "series": ["ZnO with 4 Li on cation sites and 4 X on cation sites, in a cell of 48 formula units, stress-free: the element X changes", "ZnO with n Li on cation sites and n Al on cation sites, in a cell of 48 formula units, stress-free: the number n changes"], "method": "Plane-wave PAW DFT in our DFT code, with static nuclei, in a neutral periodic cell of 48 formula units, Zn40Li4Al4O48. Structures were searched with the learned potential PET-MAD, which also proposed the steps, and relaxed on r²SCAN+rVV10's forces at the k-point (¼, ¼, ¼). Values in r²SCAN, PBEsol and LDA are each relaxed again in that functional, on its own lattice, and HSE06's are single points on the r²SCAN+rVV10 structures. Energies, gaps and charges are taken on four k-points that include Γ, after a search for lower electronic states, which also tries spin in the main method, and in the others if the gap is narrow. A gap is between the last filled and the first empty level there, a defect's included. The smooth cutoff is centred at 570 eV, or 510 eV in HSE06. The cell's size and c/a are free, and it keeps its hexagonal shape. The cations are in one fixed quasi-random arrangement. Coordinations are Hoppe's effective ones, with their weighted bond lengths. The dopants' and vacancies' sites aren't searched again in the reversed state, so it can differ in energy. Uniform reversal is a climbing elastic band on which the columns of atoms along c are held in step. The atoms are otherwise free. A barrier is its top over the starting state. That top wasn't tested for a second unstable direction, so a lower way may lie beside it. The polarisation is half the charge that a reversal moves along c, by Berry phases. Those phases, and the images' and the reversed state's energies, are at (¼, ¼, ¼). The steepest slope is the field along c at which the band's own path would run downhill throughout. Nothing is relaxed in a field, so it only estimates the intrinsic coercive field. Real films switch by nuclei and moving walls, at lower fields. The free path holds no atoms, and its barrier depends on the cell's size. It was searched with PET-MAD, on which its way between the saddles rests. The other methods have only the saddle that is highest in the main one.", "known_errors": ["The checks against measurements give mean differences, for r²SCAN+rVV10 unless another method is named. Our marks were set beforehand. A value's is in brackets, and changes between compositions or stresses have to be within 50% of their size, with 80% going the right way.", "The polarisation, against the remanent one of AlScN, AlBN, AlYN, AlGdN, GaScN and ZnMgO films: 7% off on 15 values (mark 10%); the changes are 37% off; 6 of 6 go the right way. This met our marks.", "The steepest slope of a uniform reversal's energy against its polarisation, in stress-free cells, against alloy films' coercive fields: 4.0 times as large on 9 values (mark 50%). This missed our marks. In clamped AlScN it's 6 times. Films switch by nuclei and moving walls.", "That slope's relative changes, against those of coercive fields: the changes are 39% off; 12 of 14 go the right way. This met our marks.", "Barriers have no measured values. Other dopants weren't checked, nor the effects of vacancies.", "VASP's r²SCAN+rVV10 differs by 1% on 6 barriers (of 228 meV per formula unit on average).", "In undoped crystals, on 24 barriers (of 409 meV per formula unit on average), the differences from the RPA are 3% for r²SCAN+rVV10, 4% for r²SCAN, 8% for PBEsol, 4% for LDA and 2% for HSE06.", "The free path is searched twice, the second time harder, and the lower sound one is kept. ", "Our DFT code warns that the Berry phases' mesh is coarse, but 2×2×4 k-points changed 7 polarisations by 0.2% at most.", "Another quasi-random arrangement of the dopants changed 12 uniform barriers by 4% on average, and 19 meV per formula unit at most."], "starting_state": {"r²SCAN+rVV10": {"a_A": 3.206, "c_A": 5.143, "c_over_a": 1.604, "mean_u": 0.3822, "least_and_most_buckling_of_a_column_A": [0.51, 0.69], "volume_per_cation_site_A3": 22.88, "by_element": {"Zn": {"coordination": 3.9, "bond_A": 1.96, "bader_charge_e": 1.28}, "Li": {"coordination": 4.0, "bond_A": 1.951, "bader_charge_e": 0.89}, "Al": {"coordination": 4.0, "bond_A": 1.79, "bader_charge_e": 2.56}, "O": {"coordination": 3.8, "bond_A": 1.936, "bader_charge_e": -1.36}}}, "gap_eV": {"r²SCAN+rVV10": 1.29, "HSE06": 2.57}}, "uniform_reversal": {"by the layered hexagonal structure": {"motion": "Each buckled layer flattens, and buckles the other way.", "barrier_meV_per_formula_unit": {"r²SCAN+rVV10": 68.1, "r²SCAN": 78.3, "PBEsol": 77.4, "LDA": 75.2, "HSE06": 86.9}, "polarisation_uC_per_cm2": {"r²SCAN+rVV10": 85.2, "r²SCAN": 84.7, "PBEsol": 85.4, "LDA": 87.8}, "steepest_slope_as_a_field_there_and_back_MV_per_cm": {"r²SCAN+rVV10": [14.5, 14.0], "r²SCAN": [16.1, 15.3], "PBEsol": [15.7, 14.8], "LDA": [15.6, 14.7]}, "reversed_state's_energy_meV_per_formula_unit": {"r²SCAN+rVV10": -0.3, "r²SCAN": -0.1, "PBEsol": 0.1, "LDA": -0.2}, "r²SCAN+rVV10": {"anions'_mean_travel_against_the_cations_A": 1.212, "effective_charge_of_an_anion_over_that_travel_e": -2.01, "images": {"charge_switched_uC_per_cm2": [0.0, 6.2, 14.4, 26.1, 42.6, 64.7, 84.5, 108.9, 129.9, 145.5, 156.4, 164.2, 170.4], "energy_meV_per_formula_unit": [0.0, 6.0, 22.2, 44.2, 62.3, 68.3, 66.6, 64.4, 56.9, 40.3, 20.7, 5.6, -0.3], "largest_force_left_eV_per_A": 0.03}}, "top": {"r²SCAN+rVV10": {"a_A": 3.371, "c_A": 4.458, "c_over_a": 1.323, "mean_u": 0.4742, "least_and_most_buckling_of_a_column_A": [0.09, 0.14], "volume_per_cation_site_A3": 21.93, "by_element": {"Zn": {"coordination": 4.2, "bond_A": 2.006, "bader_charge_e": 1.31}, "Li": {"coordination": 3.9, "bond_A": 1.98, "bader_charge_e": 0.89}, "Al": {"coordination": 4.5, "bond_A": 1.848, "bader_charge_e": 2.58}, "O": {"coordination": 4.1, "bond_A": 1.981, "bader_charge_e": -1.38}}}, "gap_eV": {"r²SCAN+rVV10": 1.5, "HSE06": 2.75}}}}, "lowest_free_path_found": {"search": "PET-MAD relaxed 10 paths, towards 1 reversed state. The one that was kept, by its r²SCAN+rVV10 top, began as the route by the layered hexagonal structure, taken by single columns. It has 14 high summits in PET-MAD, of which r²SCAN+rVV10 refined 5.", "barrier_meV_per_formula_unit": {"r²SCAN+rVV10": 48.3, "r²SCAN": 44.1, "PBEsol": 44.0, "LDA": 49.4, "HSE06": 38.2}, "r²SCAN+rVV10": {"barrier_eV_per_cell": 2.32, "barrier_over_the_lowest_uniform_one": 0.71, "columns_at_the_top": {"under a fifth of the way": 13, "on their way": 2, "over four fifths of the way": 9}}, "top": {"r²SCAN+rVV10": {"a_A": 3.227, "c_A": 5.162, "c_over_a": 1.6, "mean_u": 0.4808, "least_and_most_buckling_of_a_column_A": [-0.68, 0.68], "volume_per_cation_site_A3": 23.28, "by_element": {"Zn": {"coordination": 3.8, "bond_A": 1.958, "bader_charge_e": 1.29}, "Li": {"coordination": 3.8, "bond_A": 1.933, "bader_charge_e": 0.89}, "Al": {"coordination": 4.0, "bond_A": 1.785, "bader_charge_e": 2.57}, "O": {"coordination": 3.8, "bond_A": 1.933, "bader_charge_e": -1.36}}}, "gap_eV": {"r²SCAN+rVV10": 1.39, "HSE06": 2.69}}}, "changes": {"from": "ZnO, stress-free", "the barrier to uniform reversal by the layered hexagonal structure, in meV per formula unit": {"r²SCAN+rVV10": -39.5, "r²SCAN": -40.5, "PBEsol": -44.3, "LDA": -49.2, "HSE06": -44.3, "methods_agree_on_the_sign": "yes"}, "the barrier on the lowest free path found, in meV per formula unit": {"r²SCAN+rVV10": -18.6, "r²SCAN": -17.8, "PBEsol": -15.8, "LDA": -17.8, "HSE06": -17.5, "methods_agree_on_the_sign": "yes"}, "the polarisation that reverses by the layered hexagonal structure, in μC/cm²": {"r²SCAN+rVV10": -0.2, "r²SCAN": -0.2, "PBEsol": -0.2, "LDA": -0.5, "methods_agree_on_the_sign": "too close to tell"}}, "r²SCAN+rVV10_structure_at_the_top_by_the_layered_hexagonal_structure": {"cell_A": [[10.112, 0.0, 0.0], [0.0, 11.676, 0.0], [0.0, 0.0, 8.916]], "fractional_positions": {"Zn": "0.0010 0.9979 0.9784; 0.1693 0.2478 0.9791; 0.9985 0.1669 0.2273; 0.1691 0.4182 0.2231; 0.0007 0.9973 0.4760; 0.1695 0.2501 0.4739; 0.0011 0.1656 0.7268; 0.1685 0.4163 0.7285; 0.0020 0.5009 0.9755; 0.1694 0.7523 0.9675; 0.0022 0.6683 0.2269; 0.1721 0.9157 0.2376; 0.0003 0.4996 0.4778; 0.1732 0.7474 0.4890; 0.0018 0.6687 0.7289; 0.1702 0.9169 0.7180; 0.3358 0.0002 0.9704; 0.4983 0.2509 0.9691; 0.3367 0.1630 0.2370; 0.4966 0.4201 0.2166; 0.4989 0.2566 0.4841; 0.3369 0.1652 0.7156; 0.3350 0.5013 0.9483; 0.4984 0.7521 0.9650; 0.4987 0.9164 0.2238; 0.4979 0.7479 0.4882; 0.5022 0.9177 0.7305; 0.8308 0.2451 0.9749; 0.6624 0.1672 0.2185; 0.6608 0.9997 0.4676; 0.8299 0.2490 0.4793; 0.6604 0.1638 0.7349; 0.8332 0.4149 0.7352; 0.6637 0.4978 0.9621; 0.8341 0.7539 0.9767; 0.8300 0.9177 0.2210; 0.6622 0.4985 0.4894; 0.8314 0.7504 0.4785; 0.6664 0.6676 0.7359; 0.8291 0.9209 0.7347", "Li": "0.3370 0.9974 0.4818; 0.4998 0.4165 0.7371; 0.3342 0.6689 0.7445; 0.6649 0.0000 0.9865", "Al": "0.3356 0.6616 0.2164; 0.3351 0.5044 0.4951; 0.8321 0.4184 0.2218; 0.6655 0.6619 0.2216", "O": "0.0016 0.9985 0.2161; 0.1671 0.2525 0.2179; 0.9985 0.1689 0.4614; 0.1813 0.4286 0.4613; 0.9990 0.9998 0.7129; 0.1648 0.2522 0.7091; 0.0002 0.1675 0.9671; 0.1679 0.4184 0.9632; 0.9897 0.4936 0.2166; 0.1818 0.7413 0.2149; 0.0012 0.6664 0.4579; 0.1679 0.9121 0.4676; 0.9968 0.4990 0.7123; 0.1704 0.7451 0.7184; 0.0003 0.6666 0.9729; 0.1659 0.9154 0.9621; 0.3327 0.9999 0.2050; 0.4974 0.2555 0.2126; 0.3354 0.1682 0.4683; 0.4864 0.4305 0.4550; 0.3363 0.9986 0.7221; 0.5017 0.2562 0.7148; 0.3327 0.1687 0.9583; 0.4979 0.4207 0.9712; 0.3303 0.5090 0.2182; 0.5001 0.7261 0.2145; 0.3353 0.6531 0.4381; 0.4969 0.9082 0.4546; 0.3322 0.5060 0.6997; 0.5012 0.7451 0.7192; 0.3343 0.6641 0.9921; 0.5033 0.9137 0.9730; 0.6658 0.0010 0.2236; 0.8329 0.2644 0.2138; 0.6640 0.1718 0.4571; 0.8302 0.4190 0.4370; 0.6655 0.0006 0.7024; 0.8324 0.2523 0.7159; 0.6652 0.1669 0.9697; 0.8333 0.4180 0.9908; 0.6798 0.5046 0.2131; 0.8207 0.7410 0.2150; 0.6652 0.6628 0.4352; 0.8333 0.9142 0.4599; 0.6716 0.5020 0.7181; 0.8314 0.7479 0.7157; 0.6666 0.6646 0.9934; 0.8325 0.9171 0.9688"}}, "run_times": ["one route's r²SCAN+rVV10 relaxations and elastic bands in our DFT code, with starts and steps from PET-MAD (96 atoms): 577 s on 8 vCPUs (AMD EPYC 9755).", "a search for paths with PET-MAD, and its r²SCAN+rVV10 saddles in our DFT code, 2 runs (96 atoms): 2,978 to 4,314 s each on 16 vCPUs (AMD EPYC 9755, Intel Xeon 6975P-C).", "r²SCAN+rVV10 single points in our DFT code, with a search for lower electronic states and Bader charges (96 atoms): 565 s on 8 vCPUs (AMD EPYC 9755).", "the phases, bands and saddle relaxed again in r²SCAN, in our DFT code, with steps from PET-MAD (96 atoms): 447 s on 8 vCPUs (AMD EPYC 9755).", "r²SCAN single points in our DFT code, with a search for lower electronic states (96 atoms): 128 s on 8 vCPUs (AMD EPYC 9755).", "the phases, bands and saddle relaxed again in PBEsol, in our DFT code, with steps from PET-MAD (96 atoms): 353 s on 8 vCPUs (AMD EPYC 9755).", "PBEsol single points in our DFT code, with a search for lower electronic states (96 atoms): 122 s on 8 vCPUs (AMD EPYC 9755).", "the phases, bands and saddle relaxed again in LDA, in our DFT code, with steps from PET-MAD (96 atoms): 473 s on 8 vCPUs (AMD EPYC 9755).", "LDA single points in our DFT code, with a search for lower electronic states (96 atoms): 96 s on 8 vCPUs (AMD EPYC 9755).", "HSE06 single points in our DFT code, with a search for lower electronic states (96 atoms): 39 s on one H100.", "r²SCAN+rVV10 single points in our DFT code, with a search for lower electronic states and Berry phases (96 atoms): 263 s on 8 vCPUs (AMD EPYC 9755).", "r²SCAN single points in our DFT code, with a search for lower electronic states and Berry phases (96 atoms): 213 s on 8 vCPUs (AMD EPYC 9755).", "PBEsol single points in our DFT code, with a search for lower electronic states and Berry phases (96 atoms): 166 s on 8 vCPUs (AMD EPYC 9755).", "LDA single points in our DFT code, with a search for lower electronic states and Berry phases (96 atoms): 154 s on 8 vCPUs (AMD EPYC 9755)."]}